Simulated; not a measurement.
{"material": "amorphous Si₀.₈B₀.₂O₀.₇₆N₀.₇₆ on GaN", "family": "amorphous insulators on GaN and silicon carbide", "design": {"channel": "GaN", "host": "Si", "guest": "B", "share": 0.2, "nitrogen": 0.5}, "what": "one periodic stack of amorphous Si₀.₈B₀.₂O₀.₇₆N₀.₇₆ and GaN(0001), with two interfaces", "formula": "Ga120B11H18N165O46Si44", "method": "Quenched from the melt with the learned potential PET-MAD, and partly relaxed in r²SCAN with the channel's inner planes held. The barriers use this stack's line-up, HSE06 edges for the channel, and dielectric-dependent PBE0 edges for the vibrating glass. The channel is two mirrored halves, whose backs are capped with hydrogen and face each other across a gap.", "check_against_measurements": {"summary": "Barriers for holes were compared with 18 photoemission values from three groups, mostly of simple oxides on GaN. A change of insulator within one group's values was 0.63 eV off, against 1.03 eV for predicting no change, but among the metal oxides alone it was hardly better than predicting no change. Barriers for electrons failed the same check (1.6 eV off, no better than no change), and oxynitrides, the interface's own dipole and the other properties are unchecked.", "properties": {"barrier for holes": {"bar": "missed, with an error in a change of 0.63 eV, where 0.5 was allowed and predicting no change gives 1.03", "least_change_taken_as_resolved": "0.65 eV"}}, "failed": {"barrier for electrons": "an error in a change of 1.63 eV, against a bar of 0.50 and 1.60 for predicting no change"}}, "known_limit": "Against 12 measured cases on GaN and SiC, ten of this method's conduction edges were within about 0.8 eV, as often high as low. MgO's was about 3 eV too low, and that of an oxide of Al and Ti 1.5 eV too high. So a change in the barrier for electrons between insulators was no better than predicting none.", "caveats": ["By our own rule, a cell is partly crystallised if its cations' strongest Bragg peak is over half a perfect crystal's. Glassy ones have 0.15 to 0.4 of it, and some lie between.", "The hybrid's gaps of these glasses can miss those of real films by about 2 eV either way. Silica's is 9.9 eV against a measured 8.9 (Afanas'ev and Stesmans, 2000), and MgO's barriers on GaN are 2.3 eV for holes and 0.1 for electrons, against a measured 1.2 and 2.8 (Supardan and colleagues, 2019)."], "against_photoemission": "This very pair wasn't compared. In the check's SiO₂ on GaN, the barrier for holes is within 0.1 eV of the median of 2 series of measurements (whose values span 1.2 eV). In the check's Si₃N₄ on GaN, the barrier for holes is 0.53 eV above one group's measured value. Nitrogen moves the valence edge, and this design may miss by another amount.", "quench_ps": 13.8, "partly_crystallised": false, "strongest_bragg_peak_of_the_cations": 0.228, "barriers_ev": {"electrons": 3.819, "holes": -0.278}, "r2scan_gap_at_one_k_point_ev": 0.105, "largest_force_left_ev_angstrom": 0.131, "structure_from_learned_potential": {"lattice_angstrom": [[9.567, 5.524, 0.0], [-9.567, 5.524, 0.0], [0.0, 0.0, 47.639]], "sites_fractional": [["Ga", 0.9963, 0.5039, 0.5824], ["Ga", 0.1605, 0.8385, 0.592], ["Ga", 0.9973, 0.0057, 0.588], ["Ga", 0.1682, 0.3336, 0.5899], ["Ga", 0.3264, 0.6684, 0.5867], ["Ga", 0.3321, 0.166, 0.5884], ["Ga", 0.4985, 0.5054, 0.5891], ["Ga", 0.659, 0.8353, 0.5865], ["Ga", 0.4901, 0.0016, 0.5871], ["Ga", 0.6757, 0.3449, 0.5907], ["Ga", 0.8353, 0.6753, 0.5874], ["Ga", 0.8215, 0.1658, 0.5904], ["N", 0.161, 0.6731, 0.5753], ["N", 0.3245, 0.9979, 0.5742], ["N", 0.1646, 0.169, 0.5752], ["N", 0.3319, 0.5018, 0.5746], ["N", 0.4932, 0.8341, 0.5744], ["N", 0.5039, 0.3396, 0.5777], ["N", 0.6642, 0.6698, 0.5756], ["N", 0.8293, 0.0058, 0.5748], ["N", 0.6609, 0.1723, 0.5754], ["N", 0.832, 0.5059, 0.5732], ["N", 0.0004, 0.842, 0.575], ["N", 0.9964, 0.3332, 0.5779], ["Ga", 0.1672, 0.6697, 0.5337], ["Ga", 0.3316, 0.9992, 0.5341], ["Ga", 0.1664, 0.1665, 0.5343], ["Ga", 0.3335, 0.4997, 0.5341], ["Ga", 0.4995, 0.8337, 0.5337], ["Ga", 0.501, 0.3342, 0.5353], ["Ga", 0.6662, 0.6667, 0.5342], ["Ga", 0.8335, 0.0011, 0.5341], ["Ga", 0.6661, 0.1678, 0.5346], ["Ga", 0.8314, 0.5001, 0.5329], ["Ga", 0.0013, 0.8349, 0.5344], ["Ga", 0.9997, 0.3313, 0.5345], ["N", 0.0, 0.5, 0.521], ["N", 0.1667, 0.8333, 0.521], ["N", 0.0, 0.0, 0.521], ["N", 0.1667, 0.3333, 0.521], ["N", 0.3333, 0.6667, 0.521], ["N", 0.3333, 0.1667, 0.521], ["N", 0.5, 0.5, 0.521], ["N", 0.6667, 0.8333, 0.521], ["N", 0.5, 0.0, 0.521], ["N", 0.6667, 0.3333, 0.521], ["N", 0.8333, 0.6667, 0.521], ["N", 0.8333, 0.1667, 0.521], ["Ga", 0.0, 0.5, 0.4799], ["Ga", 0.1667, 0.8333, 0.4799], ["Ga", 0.0, 0.0, 0.4799], ["Ga", 0.1667, 0.3333, 0.4799], ["Ga", 0.3333, 0.6667, 0.4799], ["Ga", 0.3333, 0.1667, 0.4799], ["Ga", 0.5, 0.5, 0.4799], ["Ga", 0.6667, 0.8333, 0.4799], ["Ga", 0.5, 0.0, 0.4799], ["Ga", 0.6667, 0.3333, 0.4799], ["Ga", 0.8333, 0.6667, 0.4799], ["Ga", 0.8333, 0.1667, 0.4799], ["N", 0.1667, 0.6667, 0.4665], ["N", 0.3333, 1.0, 0.4665], ["N", 0.1667, 0.1667, 0.4665], ["N", 0.3333, 0.5, 0.4665], ["N", 0.5, 0.8333, 0.4665], ["N", 0.5, 0.3333, 0.4665], ["N", 0.6667, 0.6667, 0.4665], ["N", 0.8333, 1.0, 0.4665], ["N", 0.6667, 0.1667, 0.4665], ["N", 0.8333, 0.5, 0.4665], ["N", 0.0, 0.8333, 0.4665], ["N", 1.0, 0.3333, 0.4665], ["Ga", 0.1667, 0.6667, 0.4254], ["Ga", 0.3333, 1.0, 0.4254], ["Ga", 0.1667, 0.1667, 0.4254], ["Ga", 0.3333, 0.5, 0.4254], ["Ga", 0.5, 0.8333, 0.4254], ["Ga", 0.5, 0.3333, 0.4254], ["Ga", 0.6667, 0.6667, 0.4254], ["Ga", 0.8333, 1.0, 0.4254], ["Ga", 0.6667, 0.1667, 0.4254], ["Ga", 0.8333, 0.5, 0.4254], ["Ga", 0.0, 0.8333, 0.4254], ["Ga", 1.0, 0.3333, 0.4254], ["N", 0.0, 0.5, 0.412], ["N", 0.1667, 0.8333, 0.412], ["N", 0.0, 0.0, 0.412], ["N", 0.1667, 0.3333, 0.412], ["N", 0.3333, 0.6667, 0.412], ["N", 0.3333, 0.1667, 0.412], ["N", 0.5, 0.5, 0.412], ["N", 0.6667, 0.8333, 0.412], ["N", 0.5, 0.0, 0.412], ["N", 0.6667, 0.3333, 0.412], ["N", 0.8333, 0.6667, 0.412], ["N", 0.8333, 0.1667, 0.412], ["Ga", 0.0, 0.5, 0.3709], ["Ga", 0.1667, 0.8333, 0.3709], ["Ga", 0.0, 0.0, 0.3709], ["Ga", 0.1667, 0.3333, 0.3709], ["Ga", 0.3333, 0.6667, 0.3709], ["Ga", 0.3333, 0.1667, 0.3709], ["Ga", 0.5, 0.5, 0.3709], ["Ga", 0.6667, 0.8333, 0.3709], ["Ga", 0.5, 0.0, 0.3709], ["Ga", 0.6667, 0.3333, 0.3709], ["Ga", 0.8333, 0.6667, 0.3709], ["Ga", 0.8333, 0.1667, 0.3709], ["N", 0.1667, 0.6667, 0.3575], ["N", 0.3333, 1.0, 0.3575], ["N", 0.1667, 0.1667, 0.3575], ["N", 0.3333, 0.5, 0.3575], ["N", 0.5, 0.8333, 0.3575], ["N", 0.5, 0.3333, 0.3575], ["N", 0.6667, 0.6667, 0.3575], ["N", 0.8333, 1.0, 0.3575], ["N", 0.6667, 0.1667, 0.3575], ["N", 0.8333, 0.5, 0.3575], ["N", 0.0, 0.8333, 0.3575], ["N", 1.0, 0.3333, 0.3575], ["H", 0.3333, 1.0, 0.336], ["H", 0.1667, 0.1667, 0.336], ["H", 0.3333, 0.5, 0.336], ["H", 0.5, 0.8333, 0.336], ["H", 0.6667, 0.6667, 0.336], ["H", 0.6667, 0.1667, 0.336], ["H", 0.8333, 0.5, 0.336], ["H", 0.0, 0.8333, 0.336], ["H", 1.0, 0.3333, 0.336], ["Ga", 0.9982, 0.4939, 0.0025], ["Ga", 0.1761, 0.8292, 0.0029], ["Ga", 0.0111, 0.9949, 0.9984], ["Ga", 0.1641, 0.3302, 0.9997], ["Ga", 0.3404, 0.6641, 0.9971], ["Ga", 0.3349, 0.1647, 0.0075], ["Ga", 0.5067, 0.5041, 0.002], ["Ga", 0.6754, 0.8376, 0.9999], ["Ga", 0.5064, 0.9976, 0.0011], ["Ga", 0.6746, 0.3451, 0.9978], ["Ga", 0.846, 0.6642, 0.9987], ["Ga", 0.8356, 0.1645, 0.0017], ["N", 0.1727, 0.6603, 0.0129], ["N", 0.3388, 0.9993, 0.0143], ["N", 0.1694, 0.1669, 0.0137], ["N", 0.3343, 0.4973, 0.0126], ["N", 0.5046, 0.8296, 0.0139], ["N", 0.5017, 0.3328, 0.0137], ["N", 0.6773, 0.6699, 0.0122], ["N", 0.8454, 0.0017, 0.0132], ["N", 0.6696, 0.1718, 0.0117], ["N", 0.8363, 0.4995, 0.0154], ["N", 0.0087, 0.8307, 0.0146], ["N", 0.0012, 0.3281, 0.0154], ["Ga", 0.1677, 0.6649, 0.0545], ["Ga", 0.3339, 0.9985, 0.056], ["Ga", 0.1646, 0.1666, 0.0551], ["Ga", 0.3327, 0.5001, 0.0541], ["Ga", 0.5003, 0.8317, 0.0545], ["Ga", 0.5023, 0.3349, 0.0554], ["Ga", 0.6696, 0.6682, 0.0541], ["Ga", 0.8352, 0.0002, 0.0544], ["Ga", 0.6675, 0.1685, 0.054], ["Ga", 0.8335, 0.5004, 0.0551], ["Ga", 0.0001, 0.8327, 0.0548], ["Ga", 0.0001, 0.3325, 0.0554], ["N", 0.0, 0.5, 0.068], ["N", 0.1667, 0.8333, 0.068], ["N", 0.0, 0.0, 0.068], ["N", 0.1667, 0.3333, 0.068], ["N", 0.3333, 0.6667, 0.068], ["N", 0.3333, 0.1667, 0.068], ["N", 0.5, 0.5, 0.068], ["N", 0.6667, 0.8333, 0.068], ["N", 0.5, 0.0, 0.068], ["N", 0.6667, 0.3333, 0.068], ["N", 0.8333, 0.6667, 0.068], ["N", 0.8333, 0.1667, 0.068], ["Ga", 0.0, 0.5, 0.109], ["Ga", 0.1667, 0.8333, 0.109], ["Ga", 0.0, 0.0, 0.109], ["Ga", 0.1667, 0.3333, 0.109], ["Ga", 0.3333, 0.6667, 0.109], ["Ga", 0.3333, 0.1667, 0.109], ["Ga", 0.5, 0.5, 0.109], ["Ga", 0.6667, 0.8333, 0.109], ["Ga", 0.5, 0.0, 0.109], ["Ga", 0.6667, 0.3333, 0.109], ["Ga", 0.8333, 0.6667, 0.109], ["Ga", 0.8333, 0.1667, 0.109], ["N", 0.1667, 0.6667, 0.1225], ["N", 0.3333, 1.0, 0.1225], ["N", 0.1667, 0.1667, 0.1225], ["N", 0.3333, 0.5, 0.1225], ["N", 0.5, 0.8333, 0.1225], ["N", 0.5, 0.3333, 0.1225], ["N", 0.6667, 0.6667, 0.1225], ["N", 0.8333, 1.0, 0.1225], ["N", 0.6667, 0.1667, 0.1225], ["N", 0.8333, 0.5, 0.1225], ["N", 0.0, 0.8333, 0.1225], ["N", 1.0, 0.3333, 0.1225], ["Ga", 0.1667, 0.6667, 0.1636], ["Ga", 0.3333, 1.0, 0.1636], ["Ga", 0.1667, 0.1667, 0.1636], ["Ga", 0.3333, 0.5, 0.1636], ["Ga", 0.5, 0.8333, 0.1636], ["Ga", 0.5, 0.3333, 0.1636], ["Ga", 0.6667, 0.6667, 0.1636], ["Ga", 0.8333, 1.0, 0.1636], ["Ga", 0.6667, 0.1667, 0.1636], ["Ga", 0.8333, 0.5, 0.1636], ["Ga", 0.0, 0.8333, 0.1636], ["Ga", 1.0, 0.3333, 0.1636], ["N", 0.0, 0.5, 0.177], ["N", 0.1667, 0.8333, 0.177], ["N", 0.0, 0.0, 0.177], ["N", 0.1667, 0.3333, 0.177], ["N", 0.3333, 0.6667, 0.177], ["N", 0.3333, 0.1667, 0.177], ["N", 0.5, 0.5, 0.177], ["N", 0.6667, 0.8333, 0.177], ["N", 0.5, 0.0, 0.177], ["N", 0.6667, 0.3333, 0.177], ["N", 0.8333, 0.6667, 0.177], ["N", 0.8333, 0.1667, 0.177], ["Ga", 0.0, 0.5, 0.2181], ["Ga", 0.1667, 0.8333, 0.2181], ["Ga", 0.0, 0.0, 0.2181], ["Ga", 0.1667, 0.3333, 0.2181], ["Ga", 0.3333, 0.6667, 0.2181], ["Ga", 0.3333, 0.1667, 0.2181], ["Ga", 0.5, 0.5, 0.2181], ["Ga", 0.6667, 0.8333, 0.2181], ["Ga", 0.5, 0.0, 0.2181], ["Ga", 0.6667, 0.3333, 0.2181], ["Ga", 0.8333, 0.6667, 0.2181], ["Ga", 0.8333, 0.1667, 0.2181], ["N", 0.1667, 0.6667, 0.2315], ["N", 0.3333, 1.0, 0.2315], ["N", 0.1667, 0.1667, 0.2315], ["N", 0.3333, 0.5, 0.2315], ["N", 0.5, 0.8333, 0.2315], ["N", 0.5, 0.3333, 0.2315], ["N", 0.6667, 0.6667, 0.2315], ["N", 0.8333, 1.0, 0.2315], ["N", 0.6667, 0.1667, 0.2315], ["N", 0.8333, 0.5, 0.2315], ["N", 0.0, 0.8333, 0.2315], ["N", 1.0, 0.3333, 0.2315], ["H", 0.3333, 1.0, 0.2529], ["H", 0.1667, 0.1667, 0.2529], ["H", 0.3333, 0.5, 0.2529], ["H", 0.5, 0.8333, 0.2529], ["H", 0.6667, 0.6667, 0.2529], ["H", 0.6667, 0.1667, 0.2529], ["H", 0.8333, 0.5, 0.2529], ["H", 0.0, 0.8333, 0.2529], ["H", 1.0, 0.3333, 0.2529], ["N", 0.3541, 0.1271, 0.8392], ["O", 0.0274, 0.1664, 0.7367], ["O", 0.6572, 0.9427, 0.8132], ["N", 0.6365, 0.576, 0.6829], ["O", 0.2888, 0.2341, 0.7277], ["N", 0.4671, 0.9808, 0.6266], ["Si", 0.1688, 0.6308, 0.7474], ["B", 0.449, 0.1134, 0.7016], ["Si", 0.05, 0.9336, 0.7948], ["O", 0.6069, 0.3551, 0.8504], ["O", 0.2487, 0.557, 0.7255], ["O", 0.9507, 0.8063, 0.7731], ["N", 0.9672, 0.8664, 0.6711], ["Si", 0.6347, 0.6572, 0.8138], ["N", 0.9224, 0.4021, 0.8674], ["Si", 0.0624, 0.8177, 0.9504], ["O", 0.283, 0.6232, 0.6238], ["Si", 0.7947, 0.542, 0.9411], ["O", 0.4831, 0.9695, 0.9638], ["B", 0.6648, 0.6849, 0.91], ["O", 0.5978, 0.1687, 0.8173], ["N", 0.7497, 0.784, 0.8889], ["B", 0.4354, 0.3083, 0.7244], ["O", 0.5984, 0.9638, 0.6732], ["O", 0.1729, 0.1845, 0.924], ["Si", 0.4932, 0.4292, 0.7729], ["N", 0.4885, 0.67, 0.8241], ["O", 0.9371, 0.4232, 0.9673], ["Si", 0.5432, 0.9553, 0.8913], ["O", 0.8351, 0.466, 0.9174], ["Si", 0.393, 0.6176, 0.7518], ["O", 0.4915, 0.5087, 0.9617], ["N", 0.2143, 0.3407, 0.6287], ["O", 0.5362, 0.669, 0.9165], ["Si", 0.353, 0.0016, 0.8922], ["N", 0.5171, 0.0834, 0.8754], ["B", 0.8489, 0.5492, 0.6389], ["N", 0.5376, 0.4435, 0.7376], ["B", 0.7807, 0.2232, 0.704], ["N", 0.0708, 0.9698, 0.9629], ["Si", 0.2638, 0.2325, 0.6457], ["N", 0.9357, 0.9878, 0.8087], ["Si", 0.9055, 0.8659, 0.7037], ["Si", 0.4984, 0.0367, 0.7964], ["Si", 0.3536, 0.5173, 0.8121], ["O", 0.4139, 0.264, 0.7779], ["Si", 0.696, 0.4811, 0.8279], ["O", 0.1304, 0.1175, 0.6648], ["N", 0.605, 0.4995, 0.8], ["Si", 0.3764, 0.6355, 0.7004], ["Si", 0.0666, 0.4265, 0.7959], ["Si", 0.4591, 0.9335, 0.6905], ["N", 0.1652, 0.8548, 0.6333], ["O", 0.9737, 0.9058, 0.8581], ["N", 0.9487, 0.9887, 0.6286], ["N", 0.2277, 0.8802, 0.8697], ["N", 0.1705, 0.0746, 0.7732], ["Si", 0.5269, 0.1843, 0.847], ["N", 0.8647, 0.6708, 0.6251], ["Si", 0.7765, 0.9319, 0.7944], ["Si", 0.3421, 0.2774, 0.9091], ["Si", 0.9602, 0.4648, 0.8993], ["N", 0.8501, 0.0558, 0.8616], ["N", 0.361, 0.6791, 0.956], ["B", 0.61, 0.0793, 0.7402], ["N", 0.7375, 0.6465, 0.8392], ["N", 0.5093, 0.6652, 0.7242], ["B", 0.1902, 0.3122, 0.9377], ["O", 0.9487, 0.5972, 0.6608], ["Si", 0.9704, 0.3187, 0.9504], ["Si", 0.2942, 0.2426, 0.8465], ["Si", 0.3147, 0.5127, 0.638], ["N", 0.6659, 0.4305, 0.964], ["Si", 0.1399, 0.1118, 0.7406], ["B", 0.0212, 0.9971, 0.6552], ["Si", 0.4949, 0.4993, 0.665], ["O", 0.9319, 0.6762, 0.8744], ["N", 0.073, 0.8676, 0.916], ["N", 0.3206, 0.139, 0.6271], ["B", 0.5464, 0.4229, 0.9502], ["N", 0.1102, 0.3066, 0.9615], ["N", 0.8195, 0.7165, 0.7237], ["Si", 0.6347, 0.5995, 0.7172], ["O", 0.8296, 0.1569, 0.9588], ["Si", 0.8041, 0.9644, 0.8908], ["Si", 0.7716, 0.0037, 0.9407], ["Si", 0.7828, 0.286, 0.6478], ["Si", 0.0019, 0.7599, 0.6488], ["O", 0.8375, 0.9671, 0.7069], ["Si", 0.8854, 0.3724, 0.8354], ["O", 0.5304, 0.8505, 0.8656], ["O", 0.9921, 0.3561, 0.9177], ["N", 0.0785, 0.7004, 0.737], ["O", 0.7021, 0.8772, 0.9625], ["N", 0.3037, 0.4178, 0.9236], ["Si", 0.8451, 0.7515, 0.8651], ["N", 0.7578, 0.1469, 0.728], ["O", 0.397, 0.3297, 0.6657], ["N", 0.1271, 0.8758, 0.8153], ["O", 0.4806, 0.3319, 0.9293], ["O", 0.4827, 0.5373, 0.6295], ["N", 0.4997, 0.0387, 0.7195], ["Si", 0.3312, 0.0005, 0.6417], ["O", 0.0511, 0.9459, 0.7251], ["O", 0.7002, 0.7651, 0.7881], ["B", 0.3178, 0.1262, 0.7784], ["N", 0.6715, 0.8744, 0.6271], ["O", 0.2093, 0.8164, 0.9604], ["Si", 0.6162, 0.99, 0.6394], ["N", 0.3645, 0.5437, 0.6722], ["O", 0.3589, 0.769, 0.6934], ["O", 0.0937, 0.6301, 0.9022], ["N", 0.3877, 0.5055, 0.7761], ["O", 0.7946, 0.9893, 0.7626], ["O", 0.2082, 0.5203, 0.8128], ["O", 0.324, 0.1162, 0.9055], ["O", 0.0729, 0.4832, 0.765], ["O", 0.3552, 0.3208, 0.8764], ["Si", 0.5128, 0.8382, 0.8318], ["N", 0.3933, 0.8946, 0.9125], ["Si", 0.4131, 0.5755, 0.9386], ["Si", 0.968, 0.0388, 0.8438], ["O", 0.3267, 0.7135, 0.7631], ["N", 0.908, 0.0124, 0.9216], ["Si", 0.8579, 0.0685, 0.7341], ["N", 0.7638, 0.1482, 0.6302], ["N", 0.4053, 0.902, 0.8205], ["N", 0.9336, 0.3004, 0.8104], ["O", 0.3672, 0.0376, 0.7809], ["O", 0.4883, 0.2472, 0.7077], ["O", 0.128, 0.166, 0.8456], ["Si", 0.9716, 0.7585, 0.7431], ["B", 0.8089, 0.9262, 0.6305], ["N", 0.8055, 0.2962, 0.6817], ["N", 0.7686, 0.4043, 0.6289], ["N", 0.3813, 0.0242, 0.6771], ["N", 0.6825, 0.9873, 0.9104], ["Si", 0.0542, 0.01, 0.9289], ["O", 0.8254, 0.4611, 0.8186], ["N", 0.919, 0.6717, 0.9614], ["Si", 0.3674, 0.8366, 0.9464], ["Si", 0.0853, 0.7645, 0.8891], ["Si", 0.2648, 0.935, 0.8351], ["O", 0.706, 0.6023, 0.9236], ["O", 0.3389, 0.3766, 0.8253], ["O", 0.5942, 0.0556, 0.768]]}, "structure_after_r2scan": {"lattice_angstrom": [[9.567, 5.524, 0.0], [-9.567, 5.524, 0.0], [0.0, 0.0, 47.639]], "sites_fractional": [["Ga", 0.9962, 0.5005, 0.5831], ["Ga", 0.1603, 0.8353, 0.592], ["Ga", 0.9962, 0.0024, 0.5886], ["Ga", 0.1684, 0.3293, 0.5902], ["Ga", 0.3262, 0.6644, 0.5872], ["Ga", 0.3319, 0.1618, 0.5887], ["Ga", 0.4985, 0.5022, 0.5894], ["Ga", 0.6592, 0.832, 0.5868], ["Ga", 0.4902, 0.9982, 0.5875], ["Ga", 0.6762, 0.3416, 0.5909], ["Ga", 0.8353, 0.6713, 0.5876], ["Ga", 0.8204, 0.162, 0.5909], ["N", 0.1615, 0.67, 0.5754], ["N", 0.3251, 0.9946, 0.5742], ["N", 0.1644, 0.165, 0.5752], ["N", 0.3319, 0.4984, 0.5747], ["N", 0.4935, 0.8306, 0.5745], ["N", 0.5036, 0.3365, 0.5777], ["N", 0.6644, 0.667, 0.5757], ["N", 0.829, 0.0028, 0.575], ["N", 0.661, 0.1694, 0.5755], ["N", 0.8322, 0.5026, 0.5731], ["N", 0.0002, 0.8392, 0.5751], ["N", 0.9961, 0.3297, 0.578], ["Ga", 0.1671, 0.6693, 0.534], ["Ga", 0.3317, 0.9988, 0.5342], ["Ga", 0.1663, 0.166, 0.5345], ["Ga", 0.3335, 0.4994, 0.5343], ["Ga", 0.4993, 0.8333, 0.5339], ["Ga", 0.5011, 0.334, 0.5355], ["Ga", 0.6662, 0.6664, 0.5344], ["Ga", 0.8335, 0.001, 0.5343], ["Ga", 0.666, 0.1675, 0.5348], ["Ga", 0.8316, 0.4999, 0.5331], ["Ga", 0.0013, 0.8348, 0.5346], ["Ga", 0.9996, 0.3309, 0.5348], ["N", 0.0, 0.5, 0.521], ["N", 0.1667, 0.8333, 0.521], ["N", 0.0, 0.0, 0.521], ["N", 0.1667, 0.3333, 0.521], ["N", 0.3333, 0.6667, 0.521], ["N", 0.3333, 0.1667, 0.521], ["N", 0.5, 0.5, 0.521], ["N", 0.6667, 0.8333, 0.521], ["N", 0.5, 0.0, 0.521], ["N", 0.6667, 0.3333, 0.521], ["N", 0.8333, 0.6667, 0.521], ["N", 0.8333, 0.1667, 0.521], ["Ga", 0.0, 0.5, 0.4799], ["Ga", 0.1667, 0.8333, 0.4799], ["Ga", 0.0, 0.0, 0.4799], ["Ga", 0.1667, 0.3333, 0.4799], ["Ga", 0.3333, 0.6667, 0.4799], ["Ga", 0.3333, 0.1667, 0.4799], ["Ga", 0.5, 0.5, 0.4799], ["Ga", 0.6667, 0.8333, 0.4799], ["Ga", 0.5, 0.0, 0.4799], ["Ga", 0.6667, 0.3333, 0.4799], ["Ga", 0.8333, 0.6667, 0.4799], ["Ga", 0.8333, 0.1667, 0.4799], ["N", 0.1667, 0.6667, 0.4665], ["N", 0.3333, 1.0, 0.4665], ["N", 0.1667, 0.1667, 0.4665], ["N", 0.3333, 0.5, 0.4665], ["N", 0.5, 0.8333, 0.4665], ["N", 0.5, 0.3333, 0.4665], ["N", 0.6667, 0.6667, 0.4665], ["N", 0.8333, 1.0, 0.4665], ["N", 0.6667, 0.1667, 0.4665], ["N", 0.8333, 0.5, 0.4665], ["N", 0.0, 0.8333, 0.4665], ["N", 1.0, 0.3333, 0.4665], ["Ga", 0.1667, 0.6667, 0.4254], ["Ga", 0.3333, 1.0, 0.4254], ["Ga", 0.1667, 0.1667, 0.4254], ["Ga", 0.3333, 0.5, 0.4254], ["Ga", 0.5, 0.8333, 0.4254], ["Ga", 0.5, 0.3333, 0.4254], ["Ga", 0.6667, 0.6667, 0.4254], ["Ga", 0.8333, 1.0, 0.4254], ["Ga", 0.6667, 0.1667, 0.4254], ["Ga", 0.8333, 0.5, 0.4254], ["Ga", 0.0, 0.8333, 0.4254], ["Ga", 1.0, 0.3333, 0.4254], ["N", 0.0, 0.5, 0.412], ["N", 0.1667, 0.8333, 0.412], ["N", 0.0, 0.0, 0.412], ["N", 0.1667, 0.3333, 0.412], ["N", 0.3333, 0.6667, 0.412], ["N", 0.3333, 0.1667, 0.412], ["N", 0.5, 0.5, 0.412], ["N", 0.6667, 0.8333, 0.412], ["N", 0.5, 0.0, 0.412], ["N", 0.6667, 0.3333, 0.412], ["N", 0.8333, 0.6667, 0.412], ["N", 0.8333, 0.1667, 0.412], ["Ga", 0.0, 0.5, 0.3709], ["Ga", 0.1667, 0.8333, 0.3709], ["Ga", 0.0, 0.0, 0.3709], ["Ga", 0.1667, 0.3333, 0.3709], ["Ga", 0.3333, 0.6667, 0.3709], ["Ga", 0.3333, 0.1667, 0.3709], ["Ga", 0.5, 0.5, 0.3709], ["Ga", 0.6667, 0.8333, 0.3709], ["Ga", 0.5, 0.0, 0.3709], ["Ga", 0.6667, 0.3333, 0.3709], ["Ga", 0.8333, 0.6667, 0.3709], ["Ga", 0.8333, 0.1667, 0.3709], ["N", 0.1667, 0.6667, 0.3575], ["N", 0.3333, 1.0, 0.3575], ["N", 0.1667, 0.1667, 0.3575], ["N", 0.3333, 0.5, 0.3575], ["N", 0.5, 0.8333, 0.3575], ["N", 0.5, 0.3333, 0.3575], ["N", 0.6667, 0.6667, 0.3575], ["N", 0.8333, 1.0, 0.3575], ["N", 0.6667, 0.1667, 0.3575], ["N", 0.8333, 0.5, 0.3575], ["N", 0.0, 0.8333, 0.3575], ["N", 1.0, 0.3333, 0.3575], ["H", 0.3333, 1.0, 0.336], ["H", 0.1667, 0.1667, 0.336], ["H", 0.3333, 0.5, 0.336], ["H", 0.5, 0.8333, 0.336], ["H", 0.6667, 0.6667, 0.336], ["H", 0.6667, 0.1667, 0.336], ["H", 0.8333, 0.5, 0.336], ["H", 0.0, 0.8333, 0.336], ["H", 1.0, 0.3333, 0.336], ["Ga", 0.9962, 0.4944, 0.0024], ["Ga", 0.1733, 0.829, 0.0021], ["Ga", 0.0086, 0.9946, 0.9984], ["Ga", 0.1618, 0.3308, 0.9994], ["Ga", 0.3382, 0.6643, 0.997], ["Ga", 0.3323, 0.1639, 0.0065], ["Ga", 0.5042, 0.5038, 0.0016], ["Ga", 0.6729, 0.8383, 0.9998], ["Ga", 0.5033, 0.9968, 0.0008], ["Ga", 0.6719, 0.345, 0.9974], ["Ga", 0.8423, 0.6638, 0.9983], ["Ga", 0.8338, 0.1647, 0.0012], ["N", 0.1707, 0.661, 0.013], ["N", 0.336, 0.9988, 0.0143], ["N", 0.1673, 0.167, 0.0136], ["N", 0.3328, 0.4978, 0.0127], ["N", 0.5026, 0.8296, 0.014], ["N", 0.4989, 0.3325, 0.0137], ["N", 0.6746, 0.6701, 0.0121], ["N", 0.8434, 0.0023, 0.0132], ["N", 0.6675, 0.1709, 0.0117], ["N", 0.834, 0.4996, 0.0153], ["N", 0.0065, 0.83, 0.0145], ["N", 0.999, 0.3281, 0.0154], ["Ga", 0.1675, 0.6651, 0.0543], ["Ga", 0.3335, 0.9986, 0.0556], ["Ga", 0.1647, 0.1668, 0.0548], ["Ga", 0.3324, 0.5001, 0.0539], ["Ga", 0.5001, 0.8318, 0.0543], ["Ga", 0.5017, 0.3346, 0.055], ["Ga", 0.6693, 0.6683, 0.0537], ["Ga", 0.8351, 0.0004, 0.0541], ["Ga", 0.6672, 0.1685, 0.0536], ["Ga", 0.8331, 0.5005, 0.0549], ["Ga", 0.9999, 0.8324, 0.0545], ["Ga", 0.9998, 0.3324, 0.0552], ["N", 0.0, 0.5, 0.068], ["N", 0.1667, 0.8333, 0.068], ["N", 0.0, 0.0, 0.068], ["N", 0.1667, 0.3333, 0.068], ["N", 0.3333, 0.6667, 0.068], ["N", 0.3333, 0.1667, 0.068], ["N", 0.5, 0.5, 0.068], ["N", 0.6667, 0.8333, 0.068], ["N", 0.5, 0.0, 0.068], ["N", 0.6667, 0.3333, 0.068], ["N", 0.8333, 0.6667, 0.068], ["N", 0.8333, 0.1667, 0.068], ["Ga", 0.0, 0.5, 0.109], ["Ga", 0.1667, 0.8333, 0.109], ["Ga", 0.0, 0.0, 0.109], ["Ga", 0.1667, 0.3333, 0.109], ["Ga", 0.3333, 0.6667, 0.109], ["Ga", 0.3333, 0.1667, 0.109], ["Ga", 0.5, 0.5, 0.109], ["Ga", 0.6667, 0.8333, 0.109], ["Ga", 0.5, 0.0, 0.109], ["Ga", 0.6667, 0.3333, 0.109], ["Ga", 0.8333, 0.6667, 0.109], ["Ga", 0.8333, 0.1667, 0.109], ["N", 0.1667, 0.6667, 0.1225], ["N", 0.3333, 1.0, 0.1225], ["N", 0.1667, 0.1667, 0.1225], ["N", 0.3333, 0.5, 0.1225], ["N", 0.5, 0.8333, 0.1225], ["N", 0.5, 0.3333, 0.1225], ["N", 0.6667, 0.6667, 0.1225], ["N", 0.8333, 1.0, 0.1225], ["N", 0.6667, 0.1667, 0.1225], ["N", 0.8333, 0.5, 0.1225], ["N", 0.0, 0.8333, 0.1225], ["N", 1.0, 0.3333, 0.1225], ["Ga", 0.1667, 0.6667, 0.1636], ["Ga", 0.3333, 1.0, 0.1636], ["Ga", 0.1667, 0.1667, 0.1636], ["Ga", 0.3333, 0.5, 0.1636], ["Ga", 0.5, 0.8333, 0.1636], ["Ga", 0.5, 0.3333, 0.1636], ["Ga", 0.6667, 0.6667, 0.1636], ["Ga", 0.8333, 1.0, 0.1636], ["Ga", 0.6667, 0.1667, 0.1636], ["Ga", 0.8333, 0.5, 0.1636], ["Ga", 0.0, 0.8333, 0.1636], ["Ga", 1.0, 0.3333, 0.1636], ["N", 0.0, 0.5, 0.177], ["N", 0.1667, 0.8333, 0.177], ["N", 0.0, 0.0, 0.177], ["N", 0.1667, 0.3333, 0.177], ["N", 0.3333, 0.6667, 0.177], ["N", 0.3333, 0.1667, 0.177], ["N", 0.5, 0.5, 0.177], ["N", 0.6667, 0.8333, 0.177], ["N", 0.5, 0.0, 0.177], ["N", 0.6667, 0.3333, 0.177], ["N", 0.8333, 0.6667, 0.177], ["N", 0.8333, 0.1667, 0.177], ["Ga", 0.0, 0.5, 0.2181], ["Ga", 0.1667, 0.8333, 0.2181], ["Ga", 0.0, 0.0, 0.2181], ["Ga", 0.1667, 0.3333, 0.2181], ["Ga", 0.3333, 0.6667, 0.2181], ["Ga", 0.3333, 0.1667, 0.2181], ["Ga", 0.5, 0.5, 0.2181], ["Ga", 0.6667, 0.8333, 0.2181], ["Ga", 0.5, 0.0, 0.2181], ["Ga", 0.6667, 0.3333, 0.2181], ["Ga", 0.8333, 0.6667, 0.2181], ["Ga", 0.8333, 0.1667, 0.2181], ["N", 0.1667, 0.6667, 0.2315], ["N", 0.3333, 1.0, 0.2315], ["N", 0.1667, 0.1667, 0.2315], ["N", 0.3333, 0.5, 0.2315], ["N", 0.5, 0.8333, 0.2315], ["N", 0.5, 0.3333, 0.2315], ["N", 0.6667, 0.6667, 0.2315], ["N", 0.8333, 1.0, 0.2315], ["N", 0.6667, 0.1667, 0.2315], ["N", 0.8333, 0.5, 0.2315], ["N", 0.0, 0.8333, 0.2315], ["N", 1.0, 0.3333, 0.2315], ["H", 0.3333, 1.0, 0.2529], ["H", 0.1667, 0.1667, 0.2529], ["H", 0.3333, 0.5, 0.2529], ["H", 0.5, 0.8333, 0.2529], ["H", 0.6667, 0.6667, 0.2529], ["H", 0.6667, 0.1667, 0.2529], ["H", 0.8333, 0.5, 0.2529], ["H", 0.0, 0.8333, 0.2529], ["H", 1.0, 0.3333, 0.2529], ["N", 0.3471, 0.1192, 0.8389], ["O", 0.0229, 0.156, 0.7362], ["O", 0.6507, 0.9316, 0.8132], ["N", 0.636, 0.5677, 0.6829], ["O", 0.2854, 0.2257, 0.7275], ["N", 0.4671, 0.9738, 0.6267], ["Si", 0.1641, 0.618, 0.7472], ["B", 0.4434, 0.0987, 0.7023], ["Si", 0.0441, 0.9247, 0.7948], ["O", 0.6023, 0.3466, 0.8503], ["O", 0.2444, 0.5455, 0.725], ["O", 0.9457, 0.7971, 0.7729], ["N", 0.9679, 0.8576, 0.6711], ["Si", 0.6266, 0.6476, 0.814], ["N", 0.9234, 0.405, 0.8673], ["Si", 0.0544, 0.8161, 0.9499], ["O", 0.2801, 0.6135, 0.624], ["Si", 0.7856, 0.5394, 0.9405], ["O", 0.4712, 0.9655, 0.9641], ["B", 0.6551, 0.6806, 0.9098], ["O", 0.5893, 0.1587, 0.8167], ["N", 0.7443, 0.7797, 0.8897], ["B", 0.432, 0.2967, 0.7246], ["O", 0.5959, 0.9546, 0.6733], ["O", 0.1668, 0.1832, 0.9237], ["Si", 0.4885, 0.4183, 0.7728], ["N", 0.4799, 0.6598, 0.8241], ["O", 0.934, 0.4235, 0.9676], ["Si", 0.5359, 0.9499, 0.8908], ["O", 0.828, 0.4623, 0.9175], ["Si", 0.3879, 0.6053, 0.7515], ["O", 0.483, 0.5066, 0.9618], ["N", 0.2139, 0.3321, 0.6288], ["O", 0.53, 0.6712, 0.9171], ["Si", 0.3463, 0.9971, 0.8917], ["N", 0.5098, 0.0773, 0.8752], ["B", 0.8496, 0.541, 0.6388], ["N", 0.5348, 0.433, 0.7375], ["B", 0.773, 0.2115, 0.7043], ["N", 0.0666, 0.9698, 0.9628], ["Si", 0.2635, 0.2237, 0.646], ["N", 0.9296, 0.9794, 0.8086], ["Si", 0.9055, 0.8569, 0.7039], ["Si", 0.491, 0.0248, 0.7962], ["Si", 0.3465, 0.5068, 0.8117], ["O", 0.411, 0.2532, 0.7774], ["Si", 0.6905, 0.474, 0.8281], ["O", 0.1311, 0.1089, 0.665], ["N", 0.599, 0.4905, 0.8001], ["Si", 0.3734, 0.6243, 0.7005], ["Si", 0.0586, 0.416, 0.7957], ["Si", 0.4541, 0.9207, 0.6905], ["N", 0.1638, 0.8476, 0.633], ["O", 0.9654, 0.897, 0.8578], ["N", 0.9476, 0.9818, 0.6291], ["N", 0.2189, 0.8752, 0.8698], ["N", 0.1658, 0.0666, 0.7732], ["Si", 0.52, 0.1763, 0.8463], ["N", 0.8662, 0.6631, 0.6251], ["Si", 0.7704, 0.9216, 0.7942], ["Si", 0.3346, 0.2711, 0.9088], ["Si", 0.9557, 0.466, 0.8991], ["N", 0.8423, 0.0485, 0.8612], ["N", 0.3535, 0.6765, 0.9564], ["B", 0.6041, 0.0641, 0.7405], ["N", 0.7282, 0.6378, 0.8398], ["N", 0.5055, 0.6536, 0.7241], ["B", 0.185, 0.313, 0.9371], ["O", 0.9498, 0.5888, 0.6606], ["Si", 0.9668, 0.3198, 0.9501], ["Si", 0.287, 0.2338, 0.8463], ["Si", 0.3137, 0.5042, 0.6383], ["N", 0.659, 0.4305, 0.9641], ["Si", 0.1368, 0.1031, 0.7405], ["B", 0.0219, 0.9886, 0.6555], ["Si", 0.4939, 0.4903, 0.6652], ["O", 0.9223, 0.6698, 0.8755], ["N", 0.0655, 0.8673, 0.916], ["N", 0.3192, 0.13, 0.6272], ["B", 0.5386, 0.4211, 0.95], ["N", 0.1074, 0.3084, 0.9613], ["N", 0.8181, 0.7065, 0.7235], ["Si", 0.6322, 0.5885, 0.7172], ["O", 0.8262, 0.1583, 0.9589], ["Si", 0.7972, 0.9605, 0.8906], ["Si", 0.7656, 0.0044, 0.9402], ["Si", 0.7774, 0.2762, 0.6484], ["Si", 0.0018, 0.7517, 0.649], ["O", 0.8349, 0.9561, 0.7062], ["Si", 0.8844, 0.3711, 0.8355], ["O", 0.523, 0.8427, 0.8657], ["O", 0.9875, 0.3569, 0.9177], ["N", 0.0752, 0.6893, 0.7367], ["O", 0.6952, 0.8814, 0.9628], ["N", 0.2983, 0.417, 0.923], ["Si", 0.8362, 0.7447, 0.8653], ["N", 0.752, 0.1336, 0.7278], ["O", 0.3987, 0.3207, 0.6653], ["N", 0.1201, 0.8659, 0.8152], ["O", 0.4667, 0.3221, 0.9309], ["O", 0.4816, 0.5301, 0.6294], ["N", 0.493, 0.022, 0.7197], ["Si", 0.3303, 0.9917, 0.6421], ["O", 0.0505, 0.9386, 0.7248], ["O", 0.6935, 0.7546, 0.7882], ["B", 0.3128, 0.1157, 0.7782], ["N", 0.6704, 0.8661, 0.6274], ["O", 0.1996, 0.8125, 0.9605], ["Si", 0.6153, 0.9814, 0.6398], ["N", 0.3623, 0.5319, 0.6723], ["O", 0.3546, 0.7555, 0.6921], ["O", 0.0866, 0.6309, 0.9037], ["N", 0.382, 0.4937, 0.7759], ["O", 0.7888, 0.9756, 0.762], ["O", 0.2014, 0.5098, 0.8123], ["O", 0.3165, 0.1102, 0.9057], ["O", 0.0678, 0.4705, 0.7646], ["O", 0.3501, 0.3143, 0.8762], ["Si", 0.5054, 0.8285, 0.8317], ["N", 0.3871, 0.8913, 0.9125], ["Si", 0.4055, 0.5737, 0.9383], ["Si", 0.9603, 0.0307, 0.8437], ["O", 0.3218, 0.7013, 0.7628], ["N", 0.9016, 0.0117, 0.9218], ["Si", 0.8537, 0.0565, 0.7336], ["N", 0.7627, 0.1402, 0.6306], ["N", 0.3982, 0.8923, 0.8205], ["N", 0.9268, 0.292, 0.811], ["O", 0.3614, 0.026, 0.7802], ["O", 0.4841, 0.2324, 0.7085], ["O", 0.1209, 0.1564, 0.8464], ["Si", 0.9673, 0.7453, 0.7435], ["B", 0.8077, 0.9173, 0.6312], ["N", 0.7943, 0.287, 0.6822], ["N", 0.7686, 0.3961, 0.6288], ["N", 0.376, 0.0111, 0.6773], ["N", 0.6759, 0.9853, 0.9102], ["Si", 0.048, 0.0095, 0.9287], ["O", 0.8214, 0.4571, 0.8188], ["N", 0.9085, 0.6716, 0.9608], ["Si", 0.3594, 0.8332, 0.946], ["Si", 0.0769, 0.7621, 0.8892], ["Si", 0.2573, 0.9265, 0.8349], ["O", 0.6874, 0.589, 0.9232], ["O", 0.3312, 0.3661, 0.8249], ["O", 0.5888, 0.0413, 0.7682]]}, "definitions": "The barrier for holes is the channel's valence edge less the insulator's, and that for electrons is the insulator's conduction edge less the channel's. By our own rule, the glass's valence edge passes over one filled level for every 20 anions, which in oxides usually puts it 0.2 to 0.7 eV under the highest, and with nitrogen can put it further. Its conduction edge passes over up to as many empty levels that are spread over fewer than ten atoms.", "run_times": ["r²SCAN and HSE06 on the channel's crystal (4 atoms): 11 s on 16 vCPUs (Intel Xeon).", "melt, quench and vibrations of the glass with PET-MAD, 6 runs (126 atoms): 1,776 to 2,958 s each on 4 vCPUs (AMD EPYC).", "r²SCAN relaxation of the glass in the DFT code, with no result, 2 runs: 561 to 860 s each on 16 vCPUs (Intel Xeon).", "r²SCAN relaxation of the glass in the DFT code, 4 runs (126 atoms): 161 to 242 s each on 16 vCPUs (Intel Xeon).", "levels of the glass in the DFT code, once with HSE06 and twice with dielectric-dependent PBE0, 4 runs (126 atoms): 250 to 568 s each on 16 vCPUs (Intel Xeon).", "melt and quench of the insulator on the channel with PET-MAD, 10 runs (314 atoms): 845 to 1,310 s each on 16 vCPUs (AMD EPYC, Intel Xeon).", "r²SCAN relaxation of the stack in the DFT code, 10 runs (404 atoms): 379 to 2,230 s each on 16 vCPUs (Intel Xeon)."]}